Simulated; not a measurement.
{"title": "Diffusion of Bi through Ni₂Al₃, by Ni vacancies", "series": ["Bi in intermetallic compounds, on a host atom's site", "Guests in Ni₂Al₃, on the Ni site"], "method": "Plane-wave PAW DFT in our DFT code, in a neutral periodic cell of the ideal crystal, of fixed size, at 0 K, with no zero-point energy or spin–orbit coupling. The learned potential PET-MAD-S 1.6 proposed starting structures, and gives none of the values. r²SCAN relaxed them with quicker settings: a 2×2×2 k-mesh, a smearing of 0.2 eV, coarser grids, larger cores for a host's late metals, and plane waves that fade out around 390 eV. r²SCAN's energies are single points at those structures, on a 6×6×6 mesh (interpolated from a coarser one) with that cutoff at 510 eV and a search for lower electronic and magnetic states, and are extrapolated from a smearing of 0.1 eV to none. PBEsol, RPBE and optB86b-vdW gave single points on the coarse mesh, with spin only where r²SCAN has moments and with those structures stretched to each one's own lattice, and take r²SCAN's correction for the mesh.", "search": "The potential found 32 forms and tried 101 paths between them. r²SCAN then made 19 relaxations, screened the saddles that could matter by single points, and made 9 climbing-image elastic bands, from bent starts. No saddle's vibrations were calculated. The search allows one vacancy, within 5.8 Å of the guest, and at most one host atom on a wrong site, so it leaves out clusters of vacancies. This is diffusion through the perfect lattice, while in a real film grain boundaries are often much faster.", "definitions": "The migration barrier is the highest saddle of the lowest path found on which the guest can travel without end, over the defect's lowest form. The pair has to travel as a whole, so the vacancy must also get round the guest, or leave it and come back. A binding energy is positive where the two attract. The activation energies are the highest saddle over the lone guest on its site, with and without the cost of making the vacancy, and hold at low temperature while few guests are paired. But where a vacancy costs less than the binding energy, most guests on these sites are paired in equilibrium, so the one with equilibrium vacancies counts from the pair, and equals the migration barrier. Clusters aren't allowed for. A guest that prefers another sort of site has to pay that difference too. A removed host atom goes to a reservoir at either of two limits. Each is where the host meets that pure element (face-centred cubic Ni; face-centred cubic Al) or, if that comes first, where the other element's vacancies cost nothing. Each method has its own limits, which are named as in r²SCAN. These are outer bounds, which ignore antisites, the host's other compounds and any that the guest would form. A relaxation volume is by how much the defect would swell the crystal at a fixed shape (which the bulk modulus also assumes), and directions are on the conventional cell's three axes.", "known_errors": "Against measurements, the main method's activation energies with equilibrium vacancies, taken at a pure element's chemical potential or midway between the two and not at these records' narrower limits, were 51% off on average (2.25 eV, and at worst 101% too high, for Mo in MoSi₂) for 10 cases in TiC, ZrC, NbC, NiAl, MoSi₂, TiSi₂, CoSi₂ and TiN, and 9 were too high. That misses our mark for the values. The other functionals erred alike. The cell's size and the search's limits explain a part. The rest, which wasn't tested, is probably that real samples are off stoichiometry, and diffuse by clusters of defects or along boundaries. So diffusion in a real film may be many decades faster. The barrier wasn't checked apart from the other terms. In tests, a final mesh 1.6 times as dense moved 9 barriers by 0.01 eV on average (0.4% of their size, and 0.03 eV at most), and 21 vacancies' formation energies by 0.03 eV on average (1.4% of their size, and 0.13 eV at most). Cells of twice the size moved 14 barriers by 0.09 eV on average (3.0% of their size, and 0.39 eV at most), and 12 vacancies' formation energies by 0.07 eV on average (2.3% of their size, and 0.29 eV at most). VASP in our DFT code's place moved 7 barriers by 0.01 eV on average (0.3% of their size, and 0.02 eV at most), and 4 vacancies' formation energies by 0.01 eV on average (0.3% of their size, and 0.02 eV at most). The search can miss a lower path or form. Of 53 routes that a test searched again, twice as hard and with other potentials, 4 ended with a saddle or a resting form over 0.1 eV lower, and 2 with one that much higher, by up to 23% of the barrier. Binding energies are less sure in proportion. The denser mesh moved 7 of them by 0.03 eV on average (9% of their size, and 0.06 eV at most), and the larger cells moved 10 by 0.04 eV (10%, and 0.14 eV at most).", "doubts": ["Some of these results are doubtful; see the notes after them."], "host": {"name": "Ni₂Al₃", "structure": "Ni₂Al₃ type", "space_group": "P-3m1 (164)", "r²SCAN lattice constants, Å": [4.005, 4.005, 4.869], "r²SCAN bulk modulus, GPa": 145, "supercell": "90 sites, at least 11.96 Å from their images", "formation energy, eV per atom": {"r²SCAN": -0.64, "PBEsol": -0.62, "RPBE": -0.6, "optB86b-vdW": -0.62}, "r²SCAN mean Bader charges, e": {"Ni": -2.75, "Al": 1.83}, "r²SCAN chemical potentials, in eV from the pure elements'": {"Ni-rich": {"Ni": 0.0, "Al": -1.06}, "Al-rich": {"Ni": -1.6, "Al": 0.0}}}, "values": {"migration barrier, eV": {"r²SCAN": 3.29, "PBEsol": 3.08, "RPBE": 2.92, "optB86b-vdW": 3.01}, "vacancy's formation energy, eV": {"against pure Ni": {"r²SCAN": 2.1, "PBEsol": 2.05, "RPBE": 1.93, "optB86b-vdW": 1.96}, "Ni-rich": {"r²SCAN": 2.1, "PBEsol": 2.05, "RPBE": 1.93, "optB86b-vdW": 1.96}, "Al-rich": {"r²SCAN": 0.5, "PBEsol": 0.5, "RPBE": 0.44, "optB86b-vdW": 0.42}}, "activation energy with equilibrium vacancies, eV": {"Ni-rich": {"PBEsol": 3.13, "RPBE": 2.92, "optB86b-vdW": 3.01}, "Al-rich": {"r²SCAN": 3.29, "PBEsol": 3.08, "RPBE": 2.92, "optB86b-vdW": 3.01}}, "the path's highest hop that moves the guest": {"in which": "the guest moves 2.39 Å and an atom of Al moves 2.23 Å", "its top over the lowest pair, eV": {"r²SCAN": 2.93, "PBEsol": 2.8, "RPBE": 2.71, "optB86b-vdW": 2.81}}, "directions": "That barrier is for travel within the (0 0 1) plane or any equivalent. A vacancy that goes further than 5.8 Å from the guest wasn't tried, and might open more directions at that barrier.", "migration barrier in all three dimensions (an upper bound), eV": {"r²SCAN": 3.92, "PBEsol": 3.6, "RPBE": 3.38, "optB86b-vdW": 3.48}}, "rates": {"about": "Each is log₁₀ of a rate in s⁻¹, as ν exp(−E/kT) with that functional's energy. ν is 4.3 THz, the frequency in a sine-shaped well of the limiting hop's r²SCAN height, length and mass. That leaves out the entropy and the number of equivalent hops, which can add two or more decades, and an error of 0.1 eV is 0.75 decades at 400 °C.", "one pair's passages over the highest saddle": {"100 °C": {"r²SCAN": -31.9, "PBEsol": -28.9, "RPBE": -26.8, "optB86b-vdW": -28.0}, "400 °C": {"r²SCAN": -12.0, "PBEsol": -10.4, "RPBE": -9.2, "optB86b-vdW": -9.9}, "800 °C": {"r²SCAN": -2.8, "PBEsol": -1.8, "RPBE": -1.1, "optB86b-vdW": -1.5}}}, "the lowest form, in r²SCAN": {"form": "The guest is on a site of Al, 0.53 Å from its centre. Empty or shared site: Ni (1.9 Å from the guest). An atom of Al (2.8 Å from the guest) stands on a site of Ni.", "guest's nearest atoms' distances, Å": {"Ni": [2.75, 2.75, 2.75], "Al": [2.8, 2.8, 2.8, 2.84, 3.3, 3.3, 3.3, 3.52, 3.52, 3.52]}, "guest's moment, μB": 0.0, "relaxation volume, Å³": 14.5, "atoms around the guest (x y z from it, Å)": "Ni 0.00 2.26 1.57; Ni 1.95 -1.13 1.57; Ni -1.95 -1.13 1.57; Al 2.29 -1.32 -0.91; Al -2.29 -1.32 -0.91; Al 0.00 2.64 -0.91; Al 0.00 0.00 2.84; Al 0.00 -2.47 2.18; Al -2.14 1.24 2.18; Al 2.14 1.24 2.18"}, "the highest saddle, in r²SCAN": {"on a hop in which": "an atom of Ni moves 3.14 Å", "guest's nearest atoms' distances, Å": {"Ni": [2.47, 2.61, 2.74], "Al": [2.72, 2.82, 2.83, 2.94, 3.09]}, "guest's moment, μB": 0.0, "relaxation volume, Å³": 19.0, "atoms around the guest (x y z from it, Å)": "Ni 1.34 0.63 -1.97; Ni -1.87 -1.24 1.34; Al 0.12 -0.18 2.72; Ni 2.04 -1.22 1.35; Al 0.10 2.56 -1.18; Al -2.15 -1.43 -1.16; Al 2.31 -1.41 -1.15; Al -1.99 1.15 2.07; Al 2.21 1.14 2.04; Al 0.11 -2.60 1.92"}, "path": {"about": "Energies here are r²SCAN's with the quicker settings, over form A, which is the lowest with the final ones. These hops can be repeated without end, and each round advances the guest by 2.0 Å along [1 1 0] on average.", "forms": {"A": {"energy, eV": 0.0, "form": "The guest is on a site of Al, 0.53 Å from its centre. Empty or shared site: Ni (1.9 Å from the guest). An atom of Al (2.8 Å from the guest) stands on a site of Ni."}, "B": {"energy, eV": 1.32, "form": "The guest is on a site of Al, 0.53 Å from its centre. Empty or shared sites: Ni (1.9 Å from the guest), Ni (2.8 Å from the guest). An atom of Al (2.9 Å from the guest) stands on a site of Ni. An atom of Ni (2.7 Å from the guest) lies off the sites, 2.36 Å from an atom of Al."}, "C": {"energy, eV": 1.03, "form": "The guest is on a site of Al, 0.32 Å from its centre. Empty or shared site: Ni (2.3 Å from the guest). An atom of Al (2.7 Å from the guest) stands on a site of Ni."}, "D": {"energy, eV": 1.13, "form": "The guest is on a site of Al, 0.51 Å from its centre. Empty or shared sites: Ni (2.0 Å from the guest), Ni (2.3 Å from the guest). An atom of Al (2.9 Å from the guest) lies off the sites, 2.59 Å from an atom of Al."}, "E": {"energy, eV": 1.96, "form": "The guest is on a site of Ni, 0.16 Å from its centre. Empty site: Ni (2.7 Å from the guest)."}}, "hops": [{"from": "A", "to": "B", "in which": "an atom of Ni moves 3.0 Å", "top, eV": 2.59}, {"from": "B", "to": "C", "in which": "an atom of Ni moves 3.14 Å", "top, eV": 3.27}, {"from": "C", "to": "D", "in which": "an atom of Al moves 2.26 Å and an atom of Al moves 2.16 Å", "top, eV": 1.91}, {"from": "D", "to": "E", "in which": "the guest moves 2.39 Å and an atom of Al moves 2.23 Å", "top, eV": 2.97}, {"from": "E", "to": "D", "in which": "an atom of Al moves 1.99 Å and the guest moves 1.89 Å", "top, eV": 2.37}, {"from": "D", "to": "C", "in which": "an atom of Al moves 2.26 Å and an atom of Al moves 2.16 Å", "top, eV": 1.91}, {"from": "C", "to": "B", "in which": "an atom of Ni moves 3.14 Å", "top, eV": 3.27}, {"from": "B", "to": "A", "in which": "an atom of Ni moves 3.0 Å", "top, eV": 2.59}]}, "notes_on_the_results": {"doubts": ["A host atom's hop limits the path, and atoms can take wrong sites well under its top. Cycles with two host atoms on wrong sites weren't tried, so the barrier is an upper bound.", "The host's atoms are arranged otherwise in the lowest pair than round the lone vacancy. The other methods take r²SCAN's choice for each, which may itself make their binding energies differ."]}, "run_times": ["r²SCAN relaxation of the perfect supercell, in our DFT code (90 atoms): 26 s on 16 vCPUs (AMD EPYC).", "r²SCAN single points at the full cutoff, on the fine mesh with a search for lower electronic states, and on the coarse mesh, in our DFT code, 7 runs (89 to 90 atoms): 25 to 29 s each on one H100.", "single points in PBEsol, RPBE, optB86b-vdW, in our DFT code, 4 runs (89 to 90 atoms): 9 to 24 s each on one H100.", "relaxations of a reference crystal or molecule in each functional, in our DFT code, 8 runs (1 to 6 atoms): 6 to 62 s each on 8 vCPUs (AMD EPYC, Intel Xeon).", "a search for forms and paths with the learned potential PET-MAD-S 1.6, which only proposes structures (89 atoms): 1,055 s on 8 vCPUs (AMD EPYC).", "a stretch of the search for the lowest path, which is many r²SCAN relaxations and elastic bands, in our DFT code (89 atoms): 133 s on one H100.", "a search for single sites' forms with the learned potential PET-MAD-S 1.6, which only proposes structures, 2 runs (89 to 90 atoms): 69 to 301 s each on 4 vCPUs (AMD EPYC).", "r²SCAN relaxations of one site, in our DFT code, 2 runs (89 to 90 atoms): 28 to 50 s each on 8 vCPUs (AMD EPYC, AMD EPYC 9755)."]}